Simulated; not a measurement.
{"formula": "FeAuF6", "space_group": "R-3", "property": "electric field gradients and quadrupole couplings", "method": {"name": "r²SCAN+U (U = 2.5 eV on Fe)", "program": "dft", "known_error": "These runs use the DFT code's usual PAW data, as the ground state did."}, "notes": ["The gradients are for atoms at rest. Vzz is the tensor's principal value of largest size. A coupling is the size of eQVzz/h, for the isotope's tabulated quadrupole moment Q (Stone, IAEA, INDC(NDS)-0833, 2021).", "Spin–orbit coupling is left out, which can move the gradients at and beside Au. In our tests it moved some heavy elements' by next to nothing, and Bi's in Bi₂Se₃ by over half.", "The gradients are those of the magnetic state, whose order, uneven filling of the orbitals or slight distortion can give a site a gradient or an asymmetry that the structure's symmetry forbids. Where it makes a site's atoms differ, the largest is given. An NQR line leaves out the hyperfine field of that order, which would split it.", "The remaining notes are on the crystal's structure and ground state.", "r²SCAN+U can choose the wrong magnetic order, or give one to a crystal that really has none."], "caution": "The crystal's structure or ground state is in some doubt; see the notes after the results.", "values": {"sites": {"Fe": {"Vzz_1e21_V_per_m2": -0.62, "asymmetry": 0.0}, "Au": {"Vzz_1e21_V_per_m2": -0.99, "asymmetry": 0.0, "Vzz_axis": "along c", "isotope": "197Au", "quadrupole_coupling_size_MHz": 13.1, "highest_NQR_line_MHz": 6.53}, "F": {"Vzz_1e21_V_per_m2": 17.1, "asymmetry": 0.24}}}, "structure": {"cell": {"a": 5.136, "c": 14.135}, "sites": [["Fe", "3a", 0, 0, 0], ["Au", "3b", 0, 0, 0.5], ["F", "18f", 0.0168, 0.3735, 0.7457]], "relaxed_in": "r²SCAN+U (U = 2.5 eV on Fe)", "starting_structure": "a calculated one, made by putting other elements into a structure from the Materials Project or the Crystallography Open Database and relaxing it with the learned potential PET-OMat"}, "ground_state": {"method": "r²SCAN+U", "program": "dft", "energy_above_hull_meV_per_atom": 88, "magnetic_order": "ferrimagnetic"}, "notes_on_the_results": {"notes": ["By Löwdin's projections in the DFT code, Au's d orbitals hold 8.78 electrons, and dxy + dx²−y² − (dxz + dyz)/2 − dz² is +0.02, with z along the axis of Vzz. These counts move charge from anions to cations, so they compare only between sites with like neighbours, and to about 0.03 electron. A positive imbalance makes Vzz more positive, but uneven p orbitals, which aren't counted, often outweigh it.", "The gradient at Au is less sure than the known error says. Those of linear gold(I) were 11 to 38% too small, and those of square-planar gold(III) up to 1.9 mm/s off, most of all where the measured one is near zero.", "The remaining notes are on the crystal's structure and ground state.", "The crystal has moments on Au, which has no U, and in our tests on such compounds the gap in r²SCAN+U was typically a third of HSE06's."]}, "run_times": {"this_property": ["r²SCAN+U single point with electric field gradients (8 atoms, 432 k-points, spin-polarised): 3.9 min on 4 vCPUs (Intel Xeon).", "r²SCAN+U single point (8 atoms, 432 k-points, spin-polarised): 42 s on 4 vCPUs (AMD EPYC).", "Together these used 18 vCPU-minutes."]}}